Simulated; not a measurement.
{"formula": "Y2Te2S", "space_group": "Ibam", "property": "lattice thermal conductivity", "of": {"temperature_K": 300}, "method": {"name": "the phonons' Boltzmann equation with three-phonon, four-phonon and isotope scattering, and wave-like tunnelling between branches, on forces from r²SCAN+rVV10", "program": "The DFT code, phono3py 4.13 and FourPhonon 1.3, with our own scripts for the force constants", "known_error": "In our test of r²SCAN near 300 K on 44 crystals that are bonded in three dimensions, it lay typically 13% above single crystals' measured values and 50% above polycrystals', and one in ten was off by a factor of 2."}, "notes": ["The crystal is taken as perfectly ordered, and any mixing of its elements on one kind of site, as in a solid solution, would usually lower the conductivity, and greatly if their masses differ widely.", "The conductivity is a mean over directions, for the perfect lattice as it is at 0 K, whether or not that survives to this temperature.", "The force constants were fitted to the forces in 128 randomly displaced supercells, without the long-range forces of Born charges, for which the crystal's gap in r²SCAN+rVV10 is too narrow.", "The strongest bonds set the cubic forces' share, which says little of a loosely held atom.", "The carriers' medians are weighted by the heat that each mode carries, and that of the free path needn't be the product of the other two. These medians follow whichever modes still carry the heat, so more scattering can raise them.", "Branches are counted from the lowest at each wavevector.", "The phonons' mesh has 990 wavevectors, and a listed mode's share of the heat is that of all its equivalent wavevectors together. The modes nearest Γ also stand for the longer waves that the mesh misses, so their shares, and those of the lowest frequencies, depend on the mesh. The four-phonon rates are sampled at random, so the lifetime and share of a mode that is scattered mostly that way can be far off.", "Tunnelling between branches is in the conductivity, and is left out of the shares of the heat and of the medians.", "Wavevectors q are in the reciprocal axes of the conventional cell. After ≡ comes the shortest equivalent one.", "The values leave out spin–orbit coupling."], "caution": "The crystal's structure or ground state is in some doubt; see the notes after the results.", "structure": {"cell": {"a": 7.928, "b": 11.557, "c": 6.384}, "sites": [["Y", "8j", 0.2335, 0.1002, 0], ["Te", "8j", 0.1274, 0.3524, 0], ["S", "4a", 0, 0, 0.25]], "relaxed_in": "r²SCAN+rVV10", "starting_structure": "a calculated one from the Alexandria database"}, "values": {"conductivity_W_per_m_K": 1.8, "conductivity_by_axis_W_per_m_K": {"a": 1.7, "b": 2.1, "c": 1.7}, "isotopically_pure_conductivity_W_per_m_K": 1.8, "conductivity_in_100_nm_grains_W_per_m_K": 1.5, "conductivity_by_axis_within_one_100_nm_grain_W_per_m_K": {"a": 1.3, "b": 1.6, "c": 1.5}, "frequency_below_which_heat_is_carried_in_100_nm_grains_cm-1": {"50%": 70, "90%": 223}, "percent_of_heat_by_the_lowest_three_branches_in_100_nm_grains": 37, "lattice_thermal_diffusivity_mm2_per_s": 1.4, "isochoric_heat_capacity_MJ_per_m3_K": 1.35, "heat_carriers": {"median_free_path_nm": 9.4, "median_speed_km_per_s": 1.8, "median_lifetime_ps": 5.2, "percent_of_heat_capacity_that_carries_half_the_heat": 2.9}, "frequency_below_which_heat_is_carried_cm-1": {"50%": 56, "90%": 194}, "percent_of_heat_by_frequency_cm-1": {"0 to 50": 47, "50 to 100": 29, "100 to 150": 9, "150 to 200": 5, "200 to 250": 2, "250 to 300": 4, "over 300": 4}, "percent_of_heat_by_branch": {"1": 17, "2": 16, "3": 15, "4": 4, "5": 4, "6": 4, "7 to 30": 41}, "modes_that_carry_the_most_heat": [{"branch": 3, "at": "q = (0, 1/5, 0)", "equivalent_wavevectors": 2, "frequency_cm-1": 28, "speed_km_per_s": 4.8, "lifetime_ps": 35, "percent_of_heat": 3.0}, {"branch": 3, "at": "q = (1/9, 0, 0)", "equivalent_wavevectors": 2, "frequency_cm-1": 21, "speed_km_per_s": 4.5, "lifetime_ps": 52, "percent_of_heat": 2.9}, {"branch": 1, "at": "q = (1/9, 0, 0)", "equivalent_wavevectors": 2, "frequency_cm-1": 9, "speed_km_per_s": 1.8, "lifetime_ps": 240, "percent_of_heat": 2.3}, {"branch": 2, "at": "q = (0, 1/5, 0)", "equivalent_wavevectors": 2, "frequency_cm-1": 10, "speed_km_per_s": 1.6, "lifetime_ps": 210, "percent_of_heat": 2.2}, {"branch": 3, "at": "q = (1/9, 1/5, 0)", "equivalent_wavevectors": 4, "frequency_cm-1": 33, "speed_km_per_s": 4.3, "lifetime_ps": 18, "percent_of_heat": 1.9}, {"branch": 3, "at": "q = (0, 1/5, 1/11)", "equivalent_wavevectors": 4, "frequency_cm-1": 31, "speed_km_per_s": 4.3, "lifetime_ps": 16, "percent_of_heat": 1.7}, {"branch": 2, "at": "q = (1/9, 1/5, 0)", "equivalent_wavevectors": 4, "frequency_cm-1": 18, "speed_km_per_s": 2.5, "lifetime_ps": 46, "percent_of_heat": 1.7}, {"branch": 3, "at": "q = (1/9, 1/5, 1/11)", "equivalent_wavevectors": 8, "frequency_cm-1": 35, "speed_km_per_s": 3.8, "lifetime_ps": 8.5, "percent_of_heat": 1.2}], "heat_capacity_weighted_anharmonic_linewidth_percent_of_frequency": 3.0, "cubic_forces_at_classical_thermal_displacements_percent_of_harmonic": 18, "four_phonon_percent_of_heat_carrying_phonons_scattering": 16, "tunnelling_percent_of_conductivity": 9}, "ground_state": {"method": "r²SCAN+rVV10", "program": "dft", "energy_above_hull_meV_per_atom": 60, "magnetic_order": "none"}, "notes_on_the_results": {"notes": ["The conductivity would be 21% higher without four-phonon scattering, and 1% lower in the relaxation-time approximation.", "Our own correction for the longest sound waves, which phono3py's mesh samples poorly, gives 9% of the conductivity.", "The grains' walls are taken to scatter every phonon. The conductivity in grains includes 0.16 W/(m K) of tunnelling, which was calculated again with the walls' scattering added to the modes' widths. The values by axis within one grain include tunnelling.", "Tunnelling isn't calculated again for the mean values without four-phonon scattering and with one isotope of each element, but is held at 0.16 W/(m K).", "By the fitted force constants, the lowest optical mode at Γ is 43 cm⁻¹, with 67% of its kinetic energy on Y and 32% on S; and the lowest mode of the waves that double the cell, at the zone-boundary point q = (0, 0, 1) ≡ (0, 1, 0), is 37 cm⁻¹, moving the atoms mostly along c, with 54% of its kinetic energy on Y and 36% on Te. Under 40 cm⁻¹ the fit can be off by tens of cm⁻¹, and can hide a weak instability. A mode can be low because its atoms are heavy, so these shares needn't show which atom is held most loosely.", "A separate calculation of its harmonic spectrum, by frozen waves, found no imaginary mode at its own wavevectors.", "The remaining notes are on the crystal's structure and ground state.", "In r²SCAN+rVV10, a gap as narrow as this crystal's is often half the real one, or less."]}, "run_times": {"this_property": ["Drawing of randomly displaced supercells: 2 s on 4 vCPUs (AMD EPYC).", "r²SCAN+rVV10 single point, 132 runs: from 8 s (30 atoms, 18 k-points) to 2.0 min (50 atoms, 36 k-points) on 16 vCPUs, summing to 68 min.", "phono3py and FourPhonon, phonon Boltzmann transport with three-phonon scattering and randomly sampled four-phonon processes, after a fit of force constants to given forces (10 atoms, 990 three-phonon q-points): 3.6 min on 16 vCPUs (Intel Xeon).", "Together these used 19 vCPU-hours."]}}